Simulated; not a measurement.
{"formula": "C2H4CuN8O2", "space_group": "P-1", "property": "surface energy and band edges", "of": {"face": "(0 1 0)", "termination": "NH, with N at 0.30 Å beneath it as cut"}, "method": {"name": "r²SCAN+rVV10 on a slab, with HSE06 for the band edges that are marked so", "program": "dft", "known_error": "Magnets with a gap are untested, and on ten faces of other crystals ionisation energies were on average 0.8 eV too low in r²SCAN and 0.4 eV off in HSE06, and up to 1.7 and 1.1 too low."}, "notes": ["The slab was started in the crystal's magnetic order, and no other was tried at the face.", "The band edges are the crystal's own, and leave out the face's states in the gap.", "Layers, chains or molecules can stay where the learned potential left them, with forces under the limit, so the outer atoms' moves are unsure.", "The moments are sizes, for each element's outermost atoms, however deep those lie. Each is within a sphere whose radius is about 0.4 of its atom's shortest bond, so a change in that bond at the face changes the value by that alone.", "The cut breaks only hydrogen bonds, 7.9 H···N (1.74 to 1.79 Å) per nm², for the two new faces together.", "The slab's atoms weren't shaken in DFT, so any distortion that orders the orbitals at the face may have been missed. In our tests with a U on six faces whose ions have a choice of orbitals, shaking lowered two surface energies, by 12 and 23%.", "The slab is bare and stoichiometric. A learned potential (PET-OMat) chose its cut and starting positions, from which r²SCAN+rVV10 relaxed it, with its middle held. A reconstruction may have been missed.", "The remaining notes are on the crystal's structure and ground state.", "r²SCAN binds monovalent Cu in oxides too weakly against divalent Cu and the metal, by about 0.1 eV for each Cu atom in our test against measurement. So it makes Cu₂O unstable against CuO and Cu, though the real one is stable.", "Without a U, the gap in r²SCAN+rVV10 of a compound with moments on an open d shell can be several times too narrow.", "r²SCAN+rVV10 can choose the wrong magnetic order, or give one to a crystal that really has none."], "caution": "The crystal's structure or ground state is in some doubt; see the notes after the results.", "values": {"surface_energy_J_per_m2": 0.3, "ionisation_energy_eV": 6.73, "electron_affinity_eV": 5.15, "ionisation_energy_hse06_eV": 8.08, "electron_affinity_hse06_eV": 3.91, "gap_at_face_eV": 1.46, "filled_surface_states_above_valence_top_eV": 0.12, "tensile_surface_stress_averaged_over_directions_N_per_m": -0.1, "outer_atoms_move_out_from_slab_middle_A": {"H": 0.04, "N": -0.15}, "moment_within_spheres_of_topmost_atoms_μB": {"Cu": 0.7}, "their_moment_within_spheres_in_the_crystal_μB": {"Cu": 0.71}}, "structure": {"cell": {"a": 7.23, "b": 7.407, "c": 7.354, "alpha": 119.35, "beta": 107.62, "gamma": 91.53}, "sites": [["Cu", "2i", 0.1827, 0.4511, 0.2217], ["C", "2i", 0.4014, 0.2424, 0.6339], ["C", "2i", 0.439, 0.7373, 0.1786], ["O", "2i", 0.1816, 0.1956, 0.9477], ["O", "2i", 0.1733, 0.7096, 0.4812], ["N", "2i", 0.1511, 0.1209, 0.3361], ["N", "2i", 0.1504, 0.6421, 0.9325], ["N", "2i", 0.2411, 0.3075, 0.3925], ["N", "2i", 0.2494, 0.0762, 0.4875], ["N", "2i", 0.2567, 0.6238, 0.103], ["N", "2i", 0.2634, 0.7617, 0.9069], ["N", "2i", 0.3992, 0.3888, 0.5786], ["N", "2i", 0.4462, 0.8246, 0.0595], ["H", "2i", 0.0731, 0.0694, 0.8686], ["H", "2i", 0.1992, 0.8462, 0.4889], ["H", "2i", 0.2164, 0.7324, 0.6328], ["H", "2i", 0.3101, 0.1523, -0.0441]], "relaxed_in": "r²SCAN+rVV10", "starting_structure": "a measured one from the Crystallography Open Database", "slab": {"atoms": 102, "thickness_A": 18.9, "surface_cell": {"a": 7.23, "b": 7.35, "gamma": 72.4}}}, "ground_state": {"method": "r²SCAN+rVV10", "program": "dft", "energy_above_hull_meV_per_atom": 280, "magnetic_order": "ferromagnetic", "kind_of_order_is_decided_in_this_method": false}, "notes_on_the_results": {"notes": ["The remaining notes are on the crystal's structure and ground state.", "The magnetic order is undecided, since the lowest states are too close to rank with confidence.", "The gap depends on the order: in r²SCAN+rVV10 and on the same k-points, another state, with opposed spins and no net moment, has a gap that is 0.09 eV wider."]}, "run_times": {"this_property": ["The learned potential PET-OMat, first guess at the structure, which DFT may not use (34 atoms): 23 s on 4 vCPUs (AMD EPYC).", "The learned potential PET-OMat, screening and relaxations of candidate slabs, 4 runs: from 2.7 min (at most 96 atoms, 1 face) to 12 min (at most 200 atoms, 8 faces) on 16 vCPUs, summing to 25 min.", "r²SCAN+rVV10 relaxation in a fixed cell, 6 runs (spin-polarised, cell with vacuum): from 54 s (68 atoms, 9 k-points, 8 steps) to 93 s (102 atoms, 9 k-points, 8 steps) on 16 vCPUs (AMD EPYC), summing to 6.9 min.", "r²SCAN+rVV10 single point, 12 runs (spin-polarised): from 9 s (34 atoms, 36 k-points) to 67 s (102 atoms, 9 k-points, cell with vacuum) on 16 vCPUs (AMD EPYC), summing to 5.8 min.", "r²SCAN+rVV10 single point with band energies, 4 runs (spin-polarised): from 10 s (34 atoms, 3×3×3 k-mesh, bands at 1 k-point) to 1.8 min (102 atoms, 9 k-points, bands at 20 k-points, cell with vacuum) on 16 vCPUs (AMD EPYC), summing to 4.7 min.", "HSE06 single point with band energies (34 atoms, 3×3×3 k-mesh, bands at 4 k-points, spin-polarised): 46 s on 16 vCPUs (AMD EPYC).", "HSE06 single point, 3 runs (68 atoms, 4 k-points, spin-polarised, cell with vacuum): 80 s to 1.7 min each on 16 vCPUs (AMD EPYC), summing to 4.5 min.", "Together these used 13 vCPU-hours.", "These runs were for 3 cuts of its faces together."]}}